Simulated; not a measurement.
{"formula": "Ni3Te2", "space_group": "P2_1/m", "property": "band gap", "method": {"name": "HSE06, without phonons or spin–orbit coupling", "program": "dft", "known_error": "In our tests HSE06 closed several narrow gaps, of up to 0.3 eV, and an optical one of 0.75 eV. A zero can also be false where the real crystal has a lower symmetry."}, "notes": ["The calculation keeps the crystal's symmetry, so it could miss a gap that needs orbitals or charges to order, or atoms to pair.", "The remaining notes are on the crystal's structure and ground state.", "A real form can lie above another if it is made at high pressure or temperature. DFT can also misrank two forms, as r²SCAN puts rutile above anatase, and hcp Co above bcc."], "values": {"band_gap_eV": 0.0, "band_gap_with_spin_orbit_eV": null}, "structure": {"cell": {"a": 6.075, "b": 3.787, "c": 7.534, "beta": 91.09}, "sites": [["Ni", "2e", 0.0096, 0.25, 0.3723], ["Ni", "2e", 0.2891, 0.25, 0.6338], ["Ni", "2e", 0.9915, 0.25, 0.8743], ["Te", "2e", 0.714, 0.25, 0.6169], ["Te", "2e", 0.7265, 0.25, 0.1221]], "relaxed_in": "r²SCAN", "starting_structure": "a measured one from the Crystallography Open Database"}, "ground_state": {"method": "r²SCAN", "program": "dft", "energy_above_hull_meV_per_atom": 13, "band_gap_eV": 0.0, "band_gap_with_spin_orbit_eV": 0.0, "magnetic_order": "none"}, "notes_on_the_results": {"notes": ["HSE06 with spin–orbit coupling wasn't run, since so plain a metal would have no gap with it either.", "The remaining notes are on the crystal's structure and ground state.", "The crystal lies 13 meV per atom above another structure of this formula, one built by analogy with a form of Ni₃Se₂, in space group R32."]}, "run_times": {"this_property": ["HSE06 single point with band energies (10 atoms, 96 k-points, bands at 12 k-points): 4.1 min on 16 vCPUs (AMD EPYC).", "HSE06 single point (10 atoms, 96 k-points): 83 s on 16 vCPUs (AMD EPYC).", "Together these used 87 vCPU-minutes."]}}